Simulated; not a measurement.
{"formula": "C", "space_group": "R-3m", "property": "orbital make-up of the electronic states", "method": {"name": "r²SCAN+rVV10, with Löwdin's projections of the states", "program": "our DFT code", "known_error": "In our tests on 61 crystals, our DFT code and VASP agreed within 0.05 eV on a centre and 1 point on a share nine times in ten, but another choice of orbitals often changes a share by 10 to 60% of itself, and typically moves a centre by 0.1 eV, or by 0.3 for an early metal's d and 0.7 for a metal's p."}, "notes": ["Our DFT code projects the states on free atoms' orbitals, made orthogonal by Löwdin's method, and our own script averages over energy, so counts and shares are approximate.", "A shell's centre is the mean energy of the middle 80% of its filled states, over all its element's atoms, and its marks are the means around their 10% and 90% points. Its count includes its share of the bonds, so a formally empty shell has one too.", "Energies are from the Fermi level, and states are counted down to −17 eV. A shell may have gaps between its marks, so its centre is a mean and needn't be a level. Weight in a distant band can pull a mark far out, and the centre too.", "Densities of states are of both spins, and are converged to about 5%, except beside narrow peaks and in dips. Those at the Fermi level are averaged over about 0.1 eV, so beside a steep edge they take in its tail.", "The rest of the states lies in shells that aren't named, such as most elements' outer s, or in no orbital, as between the atoms."], "caution": "The crystal's structure or ground state is in some doubt; see the notes after the results.", "values": {"filled_shells": {"C 2p": {"electrons_per_atom": 2.9, "centre_eV": -7.15, "lower_mark_eV": -13.3, "upper_mark_eV": -2.9}}, "states_at_the_fermi_level_per_eV_per_atom": 0.002, "mean_states_per_eV_per_atom_in_ranges_from_the_fermi_level": {"−1.5 to 0 eV": 0.038, "−0.3 to 0 eV": 0.003, "0 to 0.3 eV": 0.003, "0 to 1.5 eV": 0.055}, "shares_at_the_fermi_level_percent": {"C 2p": 99, "the rest": 1}, "states_at_the_fermi_level_per_eV_per_atom_of_its_element": {"C 2p": 0.002}}, "structure": {"cell": {"a": 2.455, "c": 10.048}, "sites": [["C", "6c", 0, 0, 0.1667]], "relaxed_in": "r²SCAN+rVV10", "starting_structure": "a calculated one from the Alexandria database"}, "ground_state": {"method": "r²SCAN+rVV10", "program": "our DFT code", "energy_above_hull_meV_per_atom": 0, "magnetic_order": "none"}, "notes_on_the_results": {"notes": ["Within 1.5 eV of the Fermi level the density of states, per eV and atom and averaged over about 0.1 eV, is highest (0.18) at the upper end of that range. Unaveraged, it is under 0.002, as in a gap or a very light band, from about −0.18 to +0.18 eV.", "The remaining notes are on the crystal's structure and ground state.", "The crystal's relaxation moved far from the starting structure.", "The crystal's relaxation began in space group C2/m with 2 atoms in the primitive cell, and ended within 0.03 Å of the higher symmetry of space group R-3m.", "The ground state's bands, in r²SCAN+rVV10, touch or overlap only slightly, and that functional can close a real gap."]}, "run_times": {"this_property": ["Our DFT code, r²SCAN+rVV10 single point with density of states (2 atoms, 14×14×14 k-mesh, 31×31×31 k-mesh for the density of states): 10 s on 4 vCPUs (AMD EPYC)."]}}